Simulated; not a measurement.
{"formula": "La2Cu2Ag", "space_group": "Cmmm", "property": "optical response and colour of a metal", "method": {"name": "r²SCAN", "program": "dft", "known_error": "In our tests on 21 metals, its reflectance near 633 nm missed the measured one by 4 percentage points in the median, but by 19 to 28 in copper, TiN and AuAl₂, and in an earlier test by 38 in VN."}, "notes": ["The spectrum is that of independent particles, without local fields or spin–orbit coupling. The free electrons' damping isn't calculated, but taken as 0.1 eV. The transitions between bands are smeared by 0.1 eV, and their lifetimes, which would smooth peaks and dips, are left out.", "A reflectance is a flat surface's at normal incidence, and the colour is that of its mirror reflection in daylight. They and ε are means over polarisations. The film is free-standing and has that mean ε, and the sunlight is AM1.5G. The sphere is far smaller than the wavelength, and a value for a range is a mean over photon energy. The dip is the lowest clear local minimum from 390 to 750 nm, and its place is only rough.", "r²SCAN puts the filled d bands of Cu and Ag too high, so any transitions from them begin too low, in a true metal by some tenths of an eV. r²SCAN misplaces the f levels of La, so the transitions from or to them are unreliable.", "The lowest plasmon is taken as the first energy at which ε₁ rises through zero with an ε₂ under 2, or under 5 if that zero is sharp. The strongest peak of energy loss can lie far higher. Over 8 eV ε₁ often grazes zero, so the plasmon can be many eV wide, and another zero could have counted. Its energy hasn't been tested against measurement."], "structure": {"cell": {"a": 4.188, "b": 14.378, "c": 3.862}, "sites": [["La", "4i", 0, 0.1267, 0], ["Cu", "4j", 0, 0.2967, 0.5], ["Ag", "2c", 0.5, 0, 0.5]], "relaxed_in": "r²SCAN", "starting_structure": "a calculated one from the Alexandria database"}, "values": {"unscreened_plasma_energy_of_free_electrons_eV": 4.09, "least_unscreened_plasma_energy_over_polarisations_eV": 3.85, "polarisation_of_plasmon_and_onset": "none, as they are those of the mean ε", "lowest_plasmon_eV": 11.17, "interband_onset_eV": null, "reflectance_percent": {"450 nm": 40, "550 nm": 55, "633 nm": 67, "650 nm": 69}, "permittivity_at_633_nm": {"ε1": -9.5, "ε2": 9.7}, "dip_in_reflectance": {"wavelength_nm": 430, "reflectance_percent": 40}, "interband_ε2": {"0.5 eV": 74, "0.75 eV": 66, "1 eV": 46, "1.25 eV": 36, "1.5 eV": 19, "2 eV": 9.1, "3 eV": 8.4, "5 eV": 5.5}, "plasmonic_quality_−ε1/ε2_at_633_nm": 0.98, "colour_CIELAB": {"L*": 80, "a*": 3, "b*": 16, "C*": 16}, "sunlight_absorbed_by_an_opaque_piece_percent": 35, "daylight_through_a_10_nm_film_percent": 43, "width_of_hyperbolic_range_eV": 0.0, "absorption_of_a_small_sphere_in_water_um2_per_um3": {"400 to 700 nm": 28, "700 to 1350 nm": 4.0}, "mean_interband_ε2_from_800_to_2500_nm": 48}, "ground_state": {"method": "r²SCAN", "program": "dft", "energy_above_hull_meV_per_atom": 3, "magnetic_order": "none"}, "notes_on_the_results": {"notes": ["The free electrons' plasma energy is 4.09 eV (4.2 along a, 3.9 along b and 4.2 along c). The mean ε₁ first rises through zero at 2.99 eV, but with an ε₂ of 8.4 that is too damped to count as a plasmon. The lowest zero that is sharp, or has little loss, is the plasmon at 11.17 eV.", "Up to 8 eV, the mean ε₂ of the transitions between bands has a local peak of 9.2 at 3.2 eV. It is already over 1 at 0.3 eV, the lowest energy that is looked at, so no onset is given. A clear window, in which it stays under 1 just above the plasmon, is looked for only where the plasmon lies under 5 eV.", "At 633 nm, depending on the polarisation, it reflects 70% along a, 66% along b and 66% along c, a contrast of 4 points.", "The absorption of a small sphere of it in water has no strong, clear peak between 0.5 and 5 eV, but rises to 74 μm² per μm³ by 5 eV. The sphere's plasmon needs ε₁ near −3.5 and a small ε₂.", "From 2.70 eV to 3.31 eV, ε₁ is negative for one polarisation and positive for another, and that is the widest of several such stretches. But to count as hyperbolic it has to be larger in size than ε₂ in both, and no such range is 0.05 eV wide. Within that stretch it comes nearest at 3.00 eV, where ε is −0.35 + 9.2i along a, −1.5 + 7.2i along b and 1.8 + 9.1i along c."]}, "run_times": {"this_property": ["r²SCAN single point with independent-particle optics (5 atoms, 512 k-points, 58 empty bands, k·p interpolation between the k-points): 16 min on 4 vCPUs (AMD EPYC)."]}}